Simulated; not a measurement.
{"formula": "Mn4Ni15Sb", "space_group": "P4/mmm", "property": "relaxed structure and formation energy", "method": {"name": "r²SCAN", "program": "dft", "known_error": "On magnetic metals in our tests, it missed measured formation enthalpies by 0.08 eV per atom and volumes by 2% on average. Its competing phases and elements may have used any of our builds. Put on one zero, their energies agreed within 0.13 meV per atom in nine of ten, but about one magnetic run in fifty ended in another state."}, "notes": ["A learned potential took the relaxation's first steps, and DFT finished it. No distortion of lower symmetry was looked for, except any that an order of spins or orbitals brings, so the crystal may be unstable against one.", "The values with spin–orbit coupling rest on a further run, with no atom moved and the spins started along c. All the others leave it out.", "The hull is built from a list of measured and predicted phases of these elements, in the same method. Most of those were relaxed by a learned potential and then loosely by DFT, which in a few left the potential's cell as it was.", "In our tests the cohesive energies of 22 transition metals missed by 0.4 eV per atom on average, and a compound carries its elements' errors in proportion.", "The states at the Fermi level are averaged over about 0.1 eV.", "A label such as Mn1 counts that element's sites, in the structure's order.", "Our list of phases has no other structure of this formula, so none was compared.", "r²SCAN can give a metal moments that are too large, or that the real one lacks, and can choose the wrong order."], "caution": "Some of these results are doubtful; see the notes after them.", "structure": {"cell": {"a": 3.59, "c": 17.797}, "sites": [["Mn", "2g", 0, 0, 0.206], ["Mn", "2g", 0, 0, 0.4018], ["Ni", "1c", 0.5, 0.5, 0], ["Ni", "2e", 0, 0.5, 0.5], ["Ni", "2h", 0.5, 0.5, 0.2041], ["Ni", "2h", 0.5, 0.5, 0.4017], ["Ni", "4i", 0, 0.5, 0.1068], ["Ni", "4i", 0, 0.5, 0.3034], ["Sb", "1a", 0, 0, 0]], "relaxed_in": "r²SCAN", "before_relaxation": {"source": "a calculated one from the Alexandria database", "space_group": "P4/mmm", "cell": {"a": 3.605, "c": 17.876}, "sites": [["Mn", "2g", 0, 0, 0.2061], ["Mn", "2g", 0, 0, 0.4016], ["Ni", "1c", 0.5, 0.5, 0], ["Ni", "2e", 0, 0.5, 0.5], ["Ni", "2h", 0.5, 0.5, 0.2045], ["Ni", "2h", 0.5, 0.5, 0.4018], ["Ni", "4i", 0, 0.5, 0.1072], ["Ni", "4i", 0, 0.5, 0.3035], ["Sb", "1a", 0, 0, 0]]}}, "values": {"formation_energy_eV_per_atom": -0.178, "energy_above_hull_meV_per_atom": 10, "cohesive_energy_eV_per_atom": 4.44, "band_gap_eV": 0.0, "states_at_fermi_level_per_eV_per_atom": 0.48, "unenhanced_sommerfeld_coefficient_mJ_per_K2_per_mol_of_atoms": 1.13, "density_g_per_cm3": 8.84, "volume_Å3_per_atom": 11.47, "magnetic_order": "ferromagnetic", "kind_of_order_is_decided_in_this_method": false, "net_moment_μB_per_formula_unit": 23.03, "formation_energy_with_spin_orbit_eV_per_atom": -0.177, "band_gap_with_spin_orbit_eV": 0.0, "states_at_fermi_level_with_spin_orbit_per_eV_per_atom": 0.49, "dimensions_of_bonding": 3, "is_polar": false, "nearest_neighbours_Å": {"Mn–Ni": 2.49, "Ni–Ni": 2.49, "Ni–Sb": 2.54}, "neighbours": {"Mn1 and Mn2": "12 Ni at 2.49 to 2.54 Å [cuboctahedron]", "Ni1": "4 Sb at 2.54 Å and 8 Ni at 2.61 Å [cuboctahedron]", "Ni2 and Ni6": "4 Mn at 2.49 to 2.51 Å and 8 Ni at 2.51 to 2.54 Å [cuboctahedron]", "Ni3 and Ni4": "8 Ni at 2.49 to 2.52 Å and 4 Mn at 2.54 Å [cuboctahedron]", "Ni5": "8 Ni (2 at 2.49, 4 at 2.54 and 2 at 2.61 Å), 2 Mn at 2.52 Å and 2 Sb at 2.61 Å [cuboctahedron]", "Sb": "12 Ni (4 at 2.54 and 8 at 2.61 Å) [cuboctahedron]"}, "shortest_distances_of_other_pairs_Å": {"Mn–Mn": 3.48, "Sb–Sb": 3.59, "Mn–Sb": 3.67}, "lowest_mixture_of_other_formulas": [{"formula": "MnNi3", "space_group": "Pm-3m", "share_of_atoms": 0.8, "formation_energy_eV_per_atom": -0.203, "structure_is_from": "the Materials Project"}, {"formula": "NiSb", "space_group": "P6_3/mmc", "share_of_atoms": 0.1, "formation_energy_eV_per_atom": -0.255, "structure_is_from": "the Materials Project"}, {"formula": "Ni", "share_of_atoms": 0.1}], "energy_above_that_mixture_meV_per_atom": 10}, "notes_on_the_results": {"notes": ["The formation energy is relative to antiferromagnetic δ-Mn (lower in r²SCAN than its usual form), ferromagnetic fcc Ni and rhombohedral Sb.", "The relaxed crystal is itself among the listed phases, one from Alexandria.", "The magnetic order is undecided, since the lowest states are too close to rank with confidence."]}, "run_times": {"relaxation_and_ground_state": ["The learned potential PET-OMat, first guess at the structure, which DFT may not use (20 atoms): 9 s on 4 vCPUs (AMD EPYC).", "r²SCAN single point, 26 runs (spin-polarised): from 19 s (20 atoms, 50 k-points) to 5.9 min (40 atoms, 98 k-points, light settings) on 4 vCPUs, summing to 55 min.", "r²SCAN single point, 6 runs (spin-polarised): from 16 s (20 atoms, 196 k-points, light settings) to 2.8 min (80 atoms, 64 k-points, light settings) on 16 vCPUs (AMD EPYC), summing to 10 min.", "r²SCAN single point (20 atoms, 1,014 k-points, spin-polarised): 5 s on one H100 GPU.", "r²SCAN relaxation (20 atoms, 256 k-points, spin-polarised, 5 steps): 5 s on one H100 GPU.", "r²SCAN single point, with its SCF unconverged (20 atoms, 144 k-points, spin-polarised, light settings): 7.0 min on 4 vCPUs (Intel Xeon 6975P-C).", "r²SCAN single point (20 atoms, 144 k-points, spin-polarised, light settings): 52 s on one H100 GPU.", "r²SCAN single point with band energies (20 atoms, 968 k-points, bands at 124 k-points, spin-polarised): 7.2 min on 4 vCPUs (Intel Xeon Platinum 8488C).", "r²SCAN single point with density of states (20 atoms, 98 k-points, 784-point k-mesh for the density of states, spin-polarised): 72 s on 4 vCPUs (AMD EPYC).", "r²SCAN+SOC single point with density of states (20 atoms, 98 k-points, 784-point k-mesh for the density of states): 38 s on one H100 GPU.", "Together these used 7.4 vCPU-hours and 99 s of an H100."]}}